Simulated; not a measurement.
{"formula": "CaLu0.25Al1.75O4", "space_group": "Pnma", "property": "random alloy", "of": {"alloy": "Ca(Lu1-xAlx)2O4", "x": 0.875}, "method": {"name": "r²SCAN on a special quasirandom cell of 112 atoms, at 0 K and without the entropy of mixing; the gap is HSE06's without spin–orbit coupling, self-consistent on one k-point, plus what a dense mesh adds in the end members, and with degenerate band edges averaged", "program": "The DFT code, and icet 4.0 for the arrangement"}, "notes": ["In our tests two codes' mixing energies differed by up to 1.3 meV per atom, which here would be 0.04 eV in the interaction parameter.", "The cell holds only 4 Lu atoms, so it is a rough stand-in for a random alloy, above all for the bowing.", "The distances are means over each shared site's 6 nearest atoms.", "Lu is spread evenly over 2 kinds of site, though real atoms may prefer one."], "structure": {"cell": {"a": 9.021, "b": 2.931, "c": 10.467}, "sites": [["Ca", "4c", 0.243, 0.25, 0.1535], [{"Lu": 0.125, "Al": 0.875}, "4c", 0.0806, 0.25, 0.8949], [{"Lu": 0.125, "Al": 0.875}, "4c", 0.0648, 0.25, 0.3887], ["O", "4c", 0.0776, 0.25, 0.5725], ["O", "4c", 0.2955, 0.25, 0.8435], ["O", "4c", 0.3846, 0.25, 0.5196], ["O", "4c", 0.4762, 0.25, 0.284]], "relaxed_in": "r²SCAN", "starting_structure": "one between the relaxed CaLu2O4 and CaAl2O4, both begun in the structure of CaLu2O4, which is a measured one from the Crystallography Open Database"}, "values": {"band_gap_eV": 6.37, "band_gap_with_spin_orbit_eV": 6.16, "gap_type": "direct", "valence_top_at": "Γ", "conduction_bottom_at": "Γ", "bowing_at_this_x_eV": 1.9, "bowing_with_spin_orbit_eV": 3.61, "end_members_gaps_in_this_structure_eV": {"CaLu2O4": 5.35, "CaAl2O4": 6.75}, "mixing_energy_meV_per_atom": 43.2, "interaction_parameter_eV_per_shared_site": 1.382, "formation_energy_eV_per_atom": -3.296, "density_g_per_cm3": 4.68, "volume_Å3_per_atom": 9.88, "volume_above_vegards_law_percent": 0.6, "mean_nearest_neighbour_distances_Å": {"Lu–O": 2.15, "Al–O": 1.95}}, "ground_state": {"method": "r²SCAN", "program": "dft", "energy_above_hull_meV_per_atom": 78}, "notes_on_the_results": {"notes": ["The gap with spin–orbit coupling is HSE06's, less the 0.21 eV that the coupling takes from r²SCAN's gap in this cell.", "Among measured and predicted phases the hull is of Ca5Al6O14 (Cmc2_1), Lu3Al5O12 (Ia-3d) and CaAl2O4 (P2_1/m), and lies 35 meV per atom below the end members in this structure, from which the mixing energy is taken.", "The structure is the supercell's average, in CaLu2O4's symmetry, and the atoms lie up to 0.33 Å from its sites. A learned potential took the relaxation's first steps, and DFT finished it.", "The formation energy is relative to fcc Ca, fcc Al, hcp Lu (ferromagnetic in r²SCAN, unlike the real metal; the moments lower that metal by about 25 meV per Lu atom) and O₂ molecules."], "on_the_method": {"known_error": "In our tests on 19 crystals other than halides to which it gave over 6 eV, HSE06 missed the measured gap, mostly an edge of absorption, by 0.65 eV on average, and was usually too narrow."}}, "run_times": {"this_property": ["r²SCAN single point, 3 runs (28 atoms): from 20 s to 33 s (both of those: 24 k-points, spin-polarised) on 4 vCPUs, summing to 81 s.", "r²SCAN relaxation, 2 runs (28 atoms): 21 s (24 k-points, 5 steps) and 49 s (20 k-points, 7 steps) on 4 vCPUs (Intel Xeon).", "r²SCAN single point with band energies, 2 runs (28 atoms, 24 k-points): 16 s (bands at 4 k-points) and 42 s (bands at 70 k-points) on 4 vCPUs (Intel Xeon 6975P-C).", "The learned potential PET-MAD, first guess at the structure, which DFT may not use (28 atoms): 15 s on 4 vCPUs (AMD EPYC).", "r²SCAN single point, 4 runs (28 atoms): from 11 s (32 k-points) to 23 s (40 k-points, spin-polarised) on 4 vCPUs (AMD EPYC), summing to 71 s.", "r²SCAN single point (28 atoms, 162 k-points): 7 s on 16 vCPUs (AMD EPYC).", "r²SCAN relaxation, 2 runs: 7 s (28 atoms, 40 k-points, 5 steps) and 43 s (112 atoms, 2×2×2 k-mesh, 4 steps) on 16 vCPUs (AMD EPYC).", "r²SCAN relaxation, 2 runs (28 atoms): 14 s (24 k-points, 2 steps) and 18 s (32 k-points, 6 steps) on 4 vCPUs (AMD EPYC).", "r²SCAN single point with band energies, 2 runs: 10 s (28 atoms, 40 k-points, bands at 78 k-points) and 12 s (112 atoms, 1 k-point, bands at 1 k-point) on 16 vCPUs (AMD EPYC).", "r²SCAN single point with band energies, 3 runs (28 atoms): from 9 s to 14 s (both of those: 4 k-points, bands at 1 k-point) on 4 vCPUs (AMD EPYC), summing to 34 s.", "The learned potential PET-MAD, relaxations of the shaken end members, with the choice of their supercell (112 atoms): 57 s on 4 vCPUs (AMD EPYC).", "HSE06 single point with band energies, 4 runs (28 atoms, bands at 1 k-point): from 14 s to 34 s (both of those: 4 k-points) on 16 vCPUs (AMD EPYC), summing to 88 s.", "icet and the learned potential PET-MAD, search for a special quasirandom structure, and its relaxation to start DFT from (112 atoms): 86 s on 4 vCPUs (AMD EPYC).", "r²SCAN+SOC single point with band energies, 2 runs (28 atoms, 4 k-points, bands at 1 k-point): 20 to 37 s each on 4 vCPUs (AMD EPYC).", "r²SCAN+SOC single point with band energies (112 atoms, 1 k-point, bands at 1 k-point): 39 s on 16 vCPUs (AMD EPYC).", "HSE06 single point with unfolded bands (112 atoms, 1 k-point, bands at 1 k-point): 7.2 min on 16 vCPUs (AMD EPYC).", "Together these used 3.4 vCPU-hours.", "Its runs, timed or not, include those on its pure end members."]}}